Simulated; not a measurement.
{"formula": "V6Mo5Rh", "space_group": "Immm", "property": "plasma frequency and Fermi velocity", "method": {"name": "r²SCAN", "program": "The DFT code and BoltzTraP2 26.3.1", "known_error": "In our tests on 28 metals, its plasma frequencies missed the measured ones by 13% in the median and were mostly too high, most of all in the magnets Fe and FeSn, at 1.7 and 2.6 times the measured."}, "notes": ["BoltzTraP2 interpolated the bands from 1331 irreducible k-points. The sums over the Fermi surface are at 300 K, without spin–orbit coupling. The plasma frequency is Drude's, unscreened. All electrons are taken to have one mean free path λ, which isn't calculated. Correlations that make electrons heavier are left out."], "structure": {"cell": {"a": 4.31, "b": 6.085, "c": 12.93}, "sites": [["V", "4g", 0, 0.2461, 0], ["V", "8l", 0, 0.2519, 0.3324], ["Mo", "2b", 0, 0.5, 0.5], ["Mo", "4i", 0, 0, 0.1671], ["Mo", "4j", 0.5, 0, 0.3361], ["Rh", "2c", 0.5, 0.5, 0]], "relaxed_in": "r²SCAN", "starting_structure": "a calculated one from the Alexandria database"}, "values": {"plasma_frequency_eV": 5.34, "rms_fermi_velocity_1e5_m_per_s": 5.33, "resistivity_times_mean_free_path_1e-16_ohm_m2": 9.78, "lowest_plasma_frequency_eV": 5.1, "highest_plasma_frequency_eV": 5.68, "resistivity_times_mean_free_path_along_best_axis_1e-16_ohm_m2": 8.96, "resistivity_times_mean_free_path_along_worst_axis_1e-16_ohm_m2": 10.6}, "ground_state": {"method": "r²SCAN", "program": "dft", "energy_above_hull_meV_per_atom": 0, "magnetic_order": "none"}, "notes_on_the_results": {"notes": ["The plasma frequency is 5.68 eV along b, 5.23 along c and 5.10 along a, with a root mean square of 5.34. On their own k-mesh, these sums have 0.54 states per eV and atom at the Fermi level.", "The resistivity times λ is 8.96 × 10⁻¹⁶ Ω m² along b, 9.93 along c and 10.6 along a, with a harmonic mean of 9.78."]}, "run_times": {"this_property": ["r²SCAN single point with band energies, 8 runs (12 atoms, 243 k-points): from 10 s (bands at 192 k-points) to 23 s (bands at 666 k-points) on 16 vCPUs (AMD EPYC), summing to 2.4 min.", "BoltzTraP2, band interpolation and Boltzmann transport, 4 runs (12 atoms): from 6 s (9 bands, 93 irreducible k-points) to 14 s (10 bands, 1,331 irreducible k-points) on 4 vCPUs (AMD EPYC), summing to 34 s.", "Together these used 41 vCPU-minutes."]}}